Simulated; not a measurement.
{"material": "amorphous InGaZnO₄", "defect": "Fe in place of In", "method": "These results are calculated by density functional theory, in the hybrid HSE06 unless a key names another functional. The film is modelled by 6 periodic cells, with no surface, which were chosen from 8 for a low energy and a wide gap. First the learned potential PET-MAD-S 1.6 quenched them from the melt at about 60 K/ps, with springs to keep hot anions from pairing. r²SCAN then aged each by keeping whichever of over 100 local disturbances lowered it, and r²SCAN+rVV10 relaxed it to zero stress. Plain r²SCAN then relaxed its atoms once more. Each site is a random In atom of a cell. The film only relaxes about the defect, and isn't melted or annealed with it, so an impurity that was there during growth may be bonded otherwise. Our plane-wave PAW DFT code relaxed each charge at fixed volume and spin, first in r²SCAN (500 eV) from distorted starts and from the neighbouring charges' structures, and then in HSE06 (450 eV) from the best of those, at the k-point (¼, ¼, ¼), with Γ too for the band edges. Spin–orbit coupling and zero-point motion are left out. Charged cells have Kumagai and Oba's correction, and vertical levels that of Gake et al., both in our own code, with the film's dielectric constants from perturbation theory in r²SCAN, at Γ in one to three of its cells.", "known_error": "In our tests, mostly on vacancies, H and main-group guests in oxides and nitrides, a site's thermodynamic level in HSE06 moved by 0.05 eV in VASP at the same structures (root mean square), by 0.2 in a cell four times as large, and by 0.2 with 60% more starts, which moved a mean of six sites by 0.1. Most hardly moved, and a few by 1 eV or more. Those starts moved HSE06's vertical levels by 0.4 eV, and formation energies in both HSE06 and r²SCAN by 0.2, apart from two sites in Si₃N₄. Where we compared them, HSE06's gaps of such cells lay from about 1.5 eV under measured ones (SiO₂ and AlN) to about 1 over (Nb₂O₅), so whether a level near an edge is in a real film's gap isn't settled.", "check_against_measurements": "In HSE06, eleven vertical levels in amorphous oxides were 0.9 eV from measured absorption, photoemission and detrapping energies (root mean square), which misses our bar of 0.6, though an absorption also has the attraction that these leave out. The error in a change was 1.2 eV, against 2.1 for predicting none. HSE06's thermodynamic levels in two silicate glasses failed against redox potentials in melts: under 80% of pairs were in order, and changes were worse than predicting none. A melt compensates each charge and these cells don't, and the errors follow the defect's charge, by about 1 eV for each unit.", "definitions": "A level is the Fermi level at which two relaxed charges are equal in energy, whatever barrier lies between them. A vertical level keeps the atoms of its first charge, and has no attraction between electron and hole. Each method's edges are its own highest filled and lowest empty levels of the same cell with nothing added. They can be tail states, and they and the film's own traps can lie on the miscoordinated atoms that a fast quench leaves. U is the level at which a charge gains an electron less that at which it loses one. It is given only at sites where every carrier is on or beside the defect, and the spin on the Fe changes in both steps with no bond between anions made or broken, so its mean needn't be the difference of the mean levels. A carrier counts as spread if under about half of it lies in a sphere of 15 atoms' volume. So small a cell can't hold a shallow, hydrogen-like state. A state with no unpaired electron is spin-restricted. Each method has its own state of each charge, which is the lowest that it found, except that one with a spread carrier has to be 0.7 eV lower to count, and one with a carrier trapped elsewhere 0.5 eV. Charges that weren't tried can be lower, as the film itself can trap further carriers. A bond is any contact within 0.45 Å of the covalent radii's sum that no third atom bridges at over 80°. Formation energies have the Fermi level at the method's own valence edge, and exchange atoms with bcc Fe and tetragonal In. They leave out what the glass itself gained, where undoing the defect shows a gain. If the Fe held all the change, its formal valence would be the charge plus 3. An atom's spin or share is that in its Voronoi cell.", "charges_tried": ["+1", "0", "−1", "−2"], "site": "4 of 6", "place_angstrom": [4.13, 5.8, 7.1], "bonds_of_the_In_that_was_there_in_r2scan": "O at 2.06, O at 2.07, O at 2.10, O at 2.12, O at 2.19 Å", "the_host_cells_atoms_by_number_of_bonds_in_r2scan": {"Ga": {"4": 9, "5": 5, "6": 1}, "In": {"5": 5, "6": 10}, "O": {"3": 24, "4": 36}, "Zn": {"4": 11, "5": 4}}, "structure_before_relaxing_made_from_the_r2scan_host": {"lattice_angstrom": [[10.903, -0.011, -0.027], [-0.012, 10.698, -0.102], [-0.027, -0.1, 10.955]], "positions_angstrom": {"Ga1": [5.69, 5.49, 4.15], "Ga2": [9.83, 1.01, 4.79], "Ga3": [9.52, 4.23, 11.1], "Ga4": [4.11, -0.54, 3.29], "Ga5": [3.78, 9.61, 0.17], "Ga6": [2.34, 6.7, 9.95], "Ga7": [9.78, 8.36, 5.24], "Ga8": [8.16, 7.44, -0.08], "Ga9": [10.02, 4.22, 5.88], "Ga10": [1.46, 1.82, 6.13], "Ga11": [1.55, 4.39, 7.52], "Ga12": [-0.01, 6.71, 0.47], "Ga13": [7.14, 2.9, 5.71], "Ga14": [5.01, 8.21, 5.47], "Ga15": [5.27, 1.11, 8.09], "In16": [8.59, 1.51, 8.51], "In17": [2.72, 9.09, 8.07], "In18": [6.26, 4.55, 12.26], "In19": [7.21, 10.22, 10.59], "In20": [3.75, 6.66, 1.92], "In21": [1.58, 0.93, 1.96], "In22": [7.14, 10.53, 5.3], "In23": [9.68, 1.56, 0.81], "In24": [7.26, 4.57, 8.95], "In25": [11.16, 9.44, 10.3], "In26": [0.88, 8.36, 2.6], "In27": [9.12, 5.59, 3.28], "In28": [4.2, 4.17, -1.23], "In29": [3.87, 2.98, 3.33], "O30": [9.85, 7.59, 10.16], "O31": [3.21, 2.49, 10.66], "O32": [10.76, 5.06, 7.33], "O33": [8.02, 0.63, 1.49], "O34": [9.54, 3.87, 1.92], "O35": [7.96, 1.67, 4.49], "O36": [6.08, 3.6, 10.45], "O37": [9.01, 0.54, 6.68], "O38": [3.69, 0.23, 8.37], "O39": [5.23, 7.38, 3.78], "O40": [9.3, 10.7, 9.89], "O41": [10.69, 9.85, 1.39], "O42": [1.63, 2.57, 7.81], "O43": [3.7, 7.79, 6.78], "O44": [4.45, 4.93, 2.85], "O45": [3.91, 9.66, 4.97], "O46": [2.21, 10.51, 0.02], "O47": [7.72, 8.63, 1.25], "O48": [5.56, 3.63, 4.93], "O49": [2.52, 4.99, 6.0], "O50": [9.61, 8.48, 7.1], "O51": [2.04, 9.99, 3.12], "O52": [8.32, 4.37, 5.25], "O53": [5.74, 2.71, 2.07], "O54": [2.07, 6.73, 3.03], "O55": [0.3, 5.04, -0.19], "O56": [-0.04, 4.95, 4.36], "O57": [3.71, 8.11, 9.82], "O58": [3.05, 5.4, 11.16], "O59": [10.59, 1.43, 3.07], "O60": [8.25, 6.23, 7.98], "O61": [0.65, 8.06, 4.85], "O62": [8.11, 5.48, 10.88], "O63": [6.79, 0.59, 8.94], "O64": [1.24, 7.59, 8.7], "O65": [5.65, 6.68, 0.85], "O66": [0.68, 2.01, 0.3], "O67": [3.73, 1.06, 2.41], "O68": [1.96, 3.17, 2.44], "O69": [5.79, 6.15, 5.9], "O70": [6.55, 8.85, 6.33], "O71": [7.79, 3.18, 7.49], "O72": [5.41, 5.67, 8.77], "O73": [10.7, 2.55, 5.58], "O74": [2.7, 5.26, 8.66], "O75": [1.02, 10.36, 8.58], "O76": [4.71, 2.93, 8.02], "O77": [8.9, 2.84, 10.13], "O78": [7.13, 5.43, 2.98], "O79": [0.73, 0.15, 5.84], "O80": [7.06, 8.27, 9.62], "O81": [9.15, 9.87, 4.26], "O82": [2.93, 2.13, 5.09], "O83": [6.08, 10.27, 3.39], "O84": [8.66, 7.05, 4.75], "O85": [10.09, 7.01, 2.05], "O86": [5.94, 1.32, 6.31], "O87": [4.17, 8.82, 1.79], "O88": [1.47, 7.77, 0.44], "O89": [5.23, 10.69, 0.02], "Zn90": [7.69, 8.19, 7.76], "Zn91": [10.29, 6.86, 8.16], "Zn92": [1.55, 6.1, 4.72], "Zn93": [0.2, 3.35, 3.21], "Zn94": [1.78, 3.77, 0.58], "Zn95": [10.51, 10.23, 7.29], "Zn96": [5.43, 7.18, 9.97], "Zn97": [4.33, 2.7, 6.2], "Zn98": [8.96, 9.74, 2.29], "Zn99": [1.98, 9.57, 5.04], "Zn100": [7.74, 6.07, 6.13], "Zn101": [6.83, 1.35, 2.84], "Zn102": [2.18, 1.23, 9.48], "Zn103": [4.72, 1.74, 0.7], "Zn104": [6.16, 8.3, 2.34], "Fe105": [4.13, 5.8, 7.1]}}, "gap_in_hse06_ev": 2.78, "gap_in_r2scan_ev": 1.63, "levels": [{"charges": "+1/0", "above_valence_edge_in_hse06_ev": 0.55, "below_conduction_edge_in_hse06_ev": 2.23, "above_valence_edge_in_r2scan_ev": 0.39}, {"charges": "0/−1", "above_valence_edge_in_hse06_ev": 2.93, "below_conduction_edge_in_hse06_ev": -0.15, "above_valence_edge_in_r2scan_ev": 2.31, "notes_on_hse06": ["Here it lies above the conduction edge, so charge −1 is at best metastable."]}, {"charges": "−1/−2", "above_valence_edge_in_hse06_ev": null, "below_conduction_edge_in_hse06_ev": null, "notes_on_hse06": ["Here there is no value, as a carrier is spread over the cell at charge −2."]}], "vertical_levels": [{"from_charge": "+1", "to_charge": "0", "above_valence_edge_in_hse06_ev": 1.77, "below_conduction_edge_in_hse06_ev": 1.01}, {"from_charge": "0", "to_charge": "+1", "above_valence_edge_in_hse06_ev": -0.27, "below_conduction_edge_in_hse06_ev": 3.06, "notes_on_hse06": ["Here it lies within the valence band."]}, {"from_charge": "−1", "to_charge": "0", "above_valence_edge_in_hse06_ev": 1.87, "below_conduction_edge_in_hse06_ev": 0.91}], "u_by_charge_in_hse06_ev": {"0": 2.38}, "states_in_hse06": [{"charge": "+1", "unpaired_electrons": 4, "carriers": "on or beside the defect", "lowest_of_the_charges_tried_at_fermi_levels": "below 0.55 eV", "formation_energy_in_r2scan_ev": -0.18, "correction_included_in_hse06_ev": 0.08, "bonds_of_the_added_Fe": "O at 1.80, O at 1.83, O at 1.89, O at 1.91, O at 1.92 Å", "atoms_with_most_spin": [{"atom": "Fe105", "spin": 3.52}, {"atom": "O43", "spin": 0.23, "from_the_added_atom_angstrom": 1.9, "bonds": "Ga at 1.88, Fe at 1.89, In at 2.10 Å"}, {"atom": "O69", "spin": 0.11, "from_the_added_atom_angstrom": 1.8, "bonds": "Fe at 1.80, Ga at 1.95, Zn at 2.06 Å"}], "other_minima": [{"uncorrected_energy_over_this_in_hse06_ev": -0.05, "unpaired_electrons": 6, "carriers": "some trapped elsewhere in the film"}], "unpaired_electrons_tried_in_either_method": [0, 2, 4, 6], "starts": {"HSE06": 2, "r²SCAN": 12}, "largest_force_ev_per_angstrom": 0.017, "relaxed_positions_of_atoms_that_moved_over_0.15_angstrom": {"Ga11": [1.71, 4.52, 7.4], "O32": [10.93, 5.18, 7.2], "O36": [6.07, 3.8, 10.37], "O39": [5.34, 7.33, 3.93], "O42": [1.72, 2.73, 7.74], "O43": [3.86, 7.74, 6.93], "O49": [2.85, 5.24, 6.02], "O69": [5.63, 5.95, 6.04], "O72": [5.38, 5.78, 8.58], "O74": [2.94, 5.39, 8.48], "O82": [2.92, 2.29, 5.09], "Fe105": [4.23, 5.9, 7.16]}}, {"charge": "0", "unpaired_electrons": 5, "carriers": "on or beside the defect", "lowest_of_the_charges_tried_at_fermi_levels": "above 0.55 eV", "formation_energy_in_r2scan_ev": 0.21, "bonds_of_the_added_Fe": "O at 1.87, O at 1.93, O at 1.97, O at 1.99, O at 2.09 Å", "atoms_with_most_spin": [{"atom": "Fe105", "spin": 4.23}, {"atom": "O43", "spin": 0.19, "from_the_added_atom_angstrom": 1.9, "bonds": "Fe at 1.87, Ga at 1.91, In at 2.09 Å"}, {"atom": "O69", "spin": 0.14, "from_the_added_atom_angstrom": 1.9, "bonds": "Ga at 1.89, Fe at 1.93, Zn at 1.99, Ga at 2.27 Å"}, {"atom": "O49", "spin": 0.13, "from_the_added_atom_angstrom": 2.0, "bonds": "Ga at 1.90, Zn at 1.97, Fe at 1.99 Å"}], "unpaired_electrons_tried_in_either_method": [1, 3, 5], "starts": {"HSE06": 1, "r²SCAN": 11}, "largest_force_ev_per_angstrom": 0.029, "relaxed_positions_of_atoms_that_moved_over_0.15_angstrom": {"Ga11": [1.65, 4.49, 7.45], "O49": [2.7, 5.16, 6.03], "O74": [2.78, 5.37, 8.59], "Fe105": [4.14, 5.97, 7.12]}}, {"charge": "−1", "unpaired_electrons": 4, "carriers": "on or beside the defect", "formation_energy_in_r2scan_ev": 2.52, "correction_included_in_hse06_ev": 0.18, "bonds_of_the_added_Fe": "O at 1.96, O at 1.99, O at 2.08, O at 2.11, O at 2.17 Å", "atoms_with_most_spin": [{"atom": "Fe105", "spin": 3.65}], "unpaired_electrons_tried_in_either_method": [0, 2, 4], "starts": {"HSE06": 1, "r²SCAN": 12}, "largest_force_ev_per_angstrom": 0.027, "relaxed_positions_of_atoms_that_moved_over_0.15_angstrom": {"Ga15": [5.21, 1.18, 7.93], "In23": [9.75, 1.35, 0.58], "In25": [11.24, 9.31, 10.27], "O40": [9.24, 10.64, 9.75], "Zn97": [4.07, 3.37, 6.23], "Fe105": [4.11, 5.97, 7.22]}}, {"charge": "−2", "unpaired_electrons": 3, "carriers": "some spread over the cell", "bonds_of_the_added_Fe": "O at 1.96, O at 1.99, O at 2.08, O at 2.11, O at 2.17 Å", "atoms_with_most_spin": [{"atom": "Fe105", "spin": 3.64}], "other_minima": [{"uncorrected_energy_over_this_in_hse06_ev": 0.01, "unpaired_electrons": 5}], "unpaired_electrons_tried_in_either_method": [1, 3, 5], "starts": {"HSE06": 4, "r²SCAN": 13}, "largest_force_ev_per_angstrom": 0.027, "relaxed_positions_of_atoms_that_moved_over_0.15_angstrom": {"Ga15": [5.21, 1.18, 7.93], "In23": [9.74, 1.36, 0.58], "O40": [9.24, 10.64, 9.75], "Zn97": [4.07, 3.36, 6.22], "Fe105": [4.12, 5.95, 7.21]}}]}